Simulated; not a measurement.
{"formula": "La2Co5Zn12", "space_group": "R-3m", "property": "plasma frequency and Fermi velocity", "method": {"name": "r²SCAN", "program": "The DFT code and BoltzTraP2 26.3.1", "known_error": "In our tests on 28 metals, its plasma frequencies missed the measured ones by 13% in the median and were mostly too high, most of all in the magnets Fe and FeSn, at 1.7 and 2.6 times the measured."}, "notes": ["BoltzTraP2 interpolated the bands from 1572 irreducible k-points. The sums over the Fermi surface are at 300 K, without spin–orbit coupling. The plasma frequency is Drude's, unscreened. All electrons are taken to have one mean free path λ, which isn't calculated. Correlations that make electrons heavier are left out.", "These are the figures of the magnetic order that is given, and can change much with that order.", "The remaining notes are on the crystal's structure and ground state.", "r²SCAN puts the magnetic metals Cr, Fe and Co too low in energy beside many of their compounds, so one that has been made can seem unstable, most of all where that element is among its competing phases.", "r²SCAN can give a metal moments that are too large, or that the real one lacks, and can choose the wrong order."], "structure": {"cell": {"a": 8.848, "c": 12.865}, "sites": [["La", "6c", 0, 0, 0.3337], ["Co", "6c", 0, 0, 0.1003], ["Co", "9d", 0.5, 0, 0.5], ["Zn", "18f", 0.2825, 0, 0], ["Zn", "18h", 0.1621, 0.8379, 0.1814]], "relaxed_in": "r²SCAN", "starting_structure": "a calculated one from the Alexandria database"}, "values": {"plasma_frequency_eV": 3.0, "rms_fermi_velocity_1e5_m_per_s": 3.67, "resistivity_times_mean_free_path_1e-16_ohm_m2": 24.9, "lowest_plasma_frequency_eV": 2.83, "highest_plasma_frequency_eV": 3.33, "resistivity_times_mean_free_path_along_best_axis_1e-16_ohm_m2": 22.2, "resistivity_times_mean_free_path_along_worst_axis_1e-16_ohm_m2": 26.5, "spin_polarisation_of_current_percent": 74}, "ground_state": {"method": "r²SCAN", "program": "dft", "energy_above_hull_meV_per_atom": 72, "magnetic_order": "ferromagnetic"}, "notes_on_the_results": {"notes": ["The plasma frequency is 2.83 eV in the ab plane and 3.33 along c, with a root mean square of 3.00.", "The resistivity times λ is 26.5 × 10⁻¹⁶ Ω m² in the ab plane and 22.2 along c, with a harmonic mean of 24.9.", "The mean plasma frequency is 2.80 eV for the majority spin and 1.08 eV for the minority spin, which add in squares. In these sums the two spins have 0.16 and 0.23 states per eV and atom, with root-mean-square velocities of 5.36 and 1.71 × 10⁵ m/s. With one relaxation time, the current's spin polarisation is 74%, in favour of the majority spin.", "The remaining notes are on the crystal's structure and ground state.", "The search of magnetic orders also led to another form, with space group C2/m and 15.34 Å³ per atom, which is 3 meV per atom lower."]}, "run_times": {"this_property": ["r²SCAN single point with band energies, 13 runs (19 atoms, 400 k-points, spin-polarised): from 38 s (bands at 44 k-points) to 2.8 min (bands at 393 k-points) on 16 vCPUs, summing to 18 min.", "BoltzTraP2, band interpolation and Boltzmann transport, 5 runs (19 atoms, 18 bands): from 3 s (44 irreducible k-points) to 21 s (1,572 irreducible k-points) on 4 vCPUs (AMD EPYC), summing to 41 s.", "Together these used 4.8 vCPU-hours."]}}